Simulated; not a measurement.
{"title": "HI breaking the last Ge–Ge back bond of (*Ge)GeI₃, on Ge(111), with one H on each top Ge atom (after 2 HI)", "sort": "cleavage of the last back bond", "process": "chemical etching, by neutral molecules or atoms in a vacuum, with no ions, light or solvent", "equation": "(*Ge)GeI₃ + HI(g) → *GeH + GeI₄(g)", "notation": "A star marks an atom that is bound to the rest of the solid, a dot a dangling bond, and (g) one molecule or atom in the gas.", "surface": "Ge(111), with one H on each top Ge atom. On the reacting Ge atom, I took the place of H. The surface had already been through (*Ge)₃GeI + HI(g) → (*Ge)₂GeI₂ + *GeH. Then came (*Ge)₂GeI₂ + HI(g) → (*Ge)GeI₃ + *GeH. Each earlier step gave the lowest such product that a search found, whatever its barrier.", "molecules": ["HI, hydrogen iodide"], "series": [{"series": "A molecule breaks one of a surface atom's bonds (the proton's relay: none; the surface: Ge(111), with one H on each top Ge atom; the site: 1; the bond: to *Ge (a back bond); the atom's end groups: I₃; the atom's bonds to the solid: 1; the earlier steps: 2 × HI)", "what_changes": "the etchant", "here": "HI"}, {"series": "A molecule breaks one of a surface atom's bonds (the etchant: HI; the proton's relay: none; the atom's end groups: I₃; the atom's bonds to the solid: 1; the earlier steps: 2 × HI; the kind of bond: one to the solid)", "what_changes": "the surface and its site", "here": "Ge(111), with one H on each top Ge atom; site 1; (*Ge)GeI₃; bond to *Ge (a back bond)"}, {"series": "A molecule breaks one of a surface atom's bonds (the etchant: HI; the proton's relay: none; the surface: Ge(111), with one H on each top Ge atom; the site: 1; the atom's end groups at first: I; the kind of bond: one to the solid; the earlier steps' gas: HI)", "what_changes": "the number of earlier steps on that atom", "here": "2, (*Ge)GeI₃, bond to *Ge (a back bond)"}, {"series": "A molecule breaks one of a surface atom's bonds (the etchant: HX; the proton's relay: none; the surface: Ge(111), with one H on each top Ge atom; the site: 1; the bond: to *Ge (a back bond); the atom's end groups: X₃; the atom's bonds to the solid: 1; the earlier steps: 2 × HX)", "what_changes": "the halogen X", "here": "I"}], "method": {"slab": "The slab was cut from the bulk crystal, with 3 bilayers and an H-capped back. The lowest bilayer and its H are held. For this record DFT relaxed all but the 27 held atoms of the slab's 76 (Ge₅₄H₁₉I₃), in a periodic cell of 12.00 by 12.00 Å at 120° (1.25 nm²) that is 30 Å high.", "dft": "Plane-wave PAW DFT, with a cutoff of 510 eV (around which the plane waves fade out), a 2×2 mesh of k-points shifted from Γ by 0.5 and 0.5 of a step, Gaussian smearing of 0.01 eV and a dipole correction. Each gas is one molecule in a box, at the same cutoff. Structures were converged on r²SCAN+rVV10's own forces, to 0.03 eV/Å unless a doubt says otherwise, by our optimiser, in which a learned potential only chooses the next point. Each energy is then a single point with a search for lower electronic states, magnetic ones included. The values in HSE06-D3(BJ), rev-vdW-DF2 and RPBE are such single points on r²SCAN+rVV10's structures, and not those methods' own minima or saddles. RPBE has no dispersion term, so can put a state that dispersion binds, as it does a large adsorbed molecule, far too high.", "search": "Paths were searched with the potential PET-MAD (PET-MAD-S 1.6, learned from r²SCAN without spin), with D3(BJ) added. From 1 choice of reacting atoms it relaxed 336 poses with the bonds half made, tried to climb from 50 of them to saddles, and drove the bonds from 30 other starts, and found 3 paths, repeats included. 4 of the lowest paths were then tried in DFT. The record gives one that runs downhill from the gas if there is one, and otherwise the lowest, preferring those without side reactions. Each saddle has a negative curvature in DFT, and was followed down on both sides. A lower path, or another reaction altogether, may exist. Any barrier between the gas and the path's start wasn't searched for in DFT. Beside those counts, a second search from 40 new starts, with another learned potential, offered DFT two further paths. The lowest product was also sought by a second search, from new starts.", "clusters": "A value “on a cluster” is the slab's in HSE06-D3(BJ), plus the named method's less HSE06-D3(BJ)'s on H10Ge5I4, which is cut from each structure around the reacting atoms, with H on its 7 cut bonds. A gas is its own cluster. Those runs are the DFT code's, all-electron and scalar-relativistic, with the functionals in x2c-TZVPPall with added diffuse functions, and with no counterpoise correction. Whatever the cluster leaves out, such as most of a molecule's binding by dispersion, stays the hybrid's. As a test of the cut, the change from r²SCAN+rVV10 to HSE06-D3(BJ) in the reaction energy differs by 0.26 eV between cluster and slab, or 46% of that value.", "zero_point_terms": "They are harmonic, from the vibrations of 12 atoms at and around the reacting bonds, with all the others held.", "warnings": "The optimiser's points go through the program's interface for dynamics, which can warn of a trajectory's energy whenever the search jumps to an unrelated structure. A real change of electronic state at a given structure shows against its single point, and is then listed as a doubt."}, "known_errors": ["Where 17 saddles from the same search were set against experiments, mostly for small molecules on silicon and metals, r²SCAN+rVV10's energy from the gas was off by 0.38 eV on average (70% of their mean size), and too low in 16. Against seven measured activation energies of eliminations from silanes, halodisilanes and germanes in the gas, r²SCAN+rVV10 with zero-point terms was off by 0.18 eV on average (8%), and missed our mark on the changes between like reactions (0.28 eV off, or about 100% of their mean size). On those molecules ωB97M-V (7%) and CCSD(T) (5%) met our marks. The highest step of one atom's removal didn't predict the measured activation energies of eight whole etches of Si and SiO₂, and missed our mark. Three of those, all by halogens or their atoms, had a stage for which no path to a stable product was found, and the other five were off by 0.8 eV on average (about 80%).", "In a random 44 steps with a whole barrier, a harder search from another seed moved that by a mean 0.04 eV (3%), and lowered no highest saddle by over 0.05 eV, but in two it found only a barrier 0.3 or 0.5 eV (5 or 48%) higher. Of eight with a partial or stray path, it lowered one by 1.05 eV (75% of those barriers' mean). Of 11 with no barrier, it gave a saddle in one. ", "Energies are electronic ones, extrapolated to no smearing, with no zero-point, thermal or entropy terms and no spin–orbit coupling. They hold for this slab and coverage, and the slab's size wasn't varied for this case.", "A surface that earlier steps prepared may not be in its lowest form. ", "The earlier steps leave the group in a pit, where its neighbours' new atoms can press on it, and its leaving relieves that strain. "], "doubts": ["Some of these results are doubtful; see the notes after them."], "reacting_bonds": {"mechanism_searched": "The reacting Ge atom gains I, and the Ge atom from which it parts gains H.", "site_and_mechanism": "directly", "bonds_to_form": ["Ge46–I77", "Ge39–H78"], "bonds_to_break": ["I77–H78", "Ge46–Ge39"]}, "outcome": "One saddle was found on the path.", "values": [{"quantity": "barrier, for a later part of the step", "definition": "The energy of the saddle less that of the adsorbed complex. The path itself starts 0.66 eV above the latter, and no barrier between those two was calculated.", "eV": {"r²SCAN+rVV10": 0.9, "HSE06-D3(BJ)": 1.18, "rev-vdW-DF2": 0.71, "RPBE": 0.24, "ωB97M-V on a cluster": null}, "agreement": "The slab's 3 methods with dispersion span 0.47 eV, or 52% of r²SCAN+rVV10's value.", "zero_point_term_to_add_eV": {"r²SCAN+rVV10": -0.03}}, {"quantity": "saddle's energy from the gas, for a later part of the step", "definition": "The energy of the saddle less that of the reactants apart. It's negative where the saddle lies below the gas's level.", "eV": {"r²SCAN+rVV10": 0.63, "HSE06-D3(BJ)": 0.78, "rev-vdW-DF2": 0.42, "RPBE": 0.33, "ωB97M-V on a cluster": null}, "agreement": "The slab's 3 methods with dispersion agree on the sign, and span 0.36 eV, or 57% of r²SCAN+rVV10's value. RPBE, without dispersion, has the same sign as r²SCAN+rVV10.", "zero_point_term_to_add_eV": {"r²SCAN+rVV10": -0.01}}, {"quantity": "reverse barrier, for a part of the step", "definition": "The energy of the saddle less that of the path's end.", "eV": {"r²SCAN+rVV10": 1.71, "HSE06-D3(BJ)": 1.85, "rev-vdW-DF2": 1.25, "RPBE": 1.31, "ωB97M-V on a cluster": null}, "agreement": "The slab's 3 methods with dispersion span 0.60 eV, or 35% of r²SCAN+rVV10's value.", "zero_point_term_to_add_eV": {"r²SCAN+rVV10": -0.08}}, {"quantity": "largest rise, for a part of the step", "definition": "Each method's own largest rise from one state to a later one, between the reactants and the products, among the states that it calculated. In r²SCAN+rVV10 it's from the adsorbed complex to the saddle.", "eV": {"r²SCAN+rVV10": 0.9, "HSE06-D3(BJ)": 1.18, "rev-vdW-DF2": 0.71, "RPBE": 0.33, "ωB97M-V on a cluster": null}, "agreement": "The slab's 3 methods with dispersion span 0.47 eV, or 52% of r²SCAN+rVV10's value.", "zero_point_term_to_add_eV": {"r²SCAN+rVV10": -0.03}}, {"quantity": "adsorption energy", "definition": "The energy of the adsorbed complex less that of the reactants apart. It's negative where the gas binds, before it reacts. Only places near the reacting sites were searched.", "eV": {"r²SCAN+rVV10": -0.26, "HSE06-D3(BJ)": -0.4, "rev-vdW-DF2": -0.29, "RPBE": 0.08, "ωB97M-V on a cluster": -0.29}, "agreement": "The slab's 3 methods with dispersion agree on the sign, and span 0.14 eV, or 54% of r²SCAN+rVV10's value. RPBE, without dispersion, has the opposite sign to r²SCAN+rVV10.", "zero_point_term_to_add_eV": {"r²SCAN+rVV10": 0.02}}, {"quantity": "reaction energy", "definition": "The energy of the products apart less that of the reactants apart. It's negative where the step releases energy. The surface after was relaxed from this path's end, and may not be in its lowest form.", "eV": {"r²SCAN+rVV10": -0.55, "HSE06-D3(BJ)": -0.21, "rev-vdW-DF2": -0.33, "RPBE": -1.29, "ωB97M-V on a cluster": -0.37}, "agreement": "The slab's 3 methods with dispersion agree on the sign, and span 0.34 eV, or 62% of r²SCAN+rVV10's value. RPBE, without dispersion, has the same sign as r²SCAN+rVV10.", "zero_point_term_to_add_eV": {"r²SCAN+rVV10": 0.07}}, {"quantity": "reaction energy before anything leaves", "definition": "The energy of the path's end less that of the reactants apart.", "eV": {"r²SCAN+rVV10": -1.08, "HSE06-D3(BJ)": -1.07, "rev-vdW-DF2": -0.84, "RPBE": -0.98, "ωB97M-V on a cluster": -1.17}, "agreement": "The slab's 3 methods with dispersion agree on the sign, and span 0.24 eV, or 22% of r²SCAN+rVV10's value. RPBE, without dispersion, has the same sign as r²SCAN+rVV10.", "zero_point_term_to_add_eV": {"r²SCAN+rVV10": 0.07}}, {"quantity": "desorption energy of what leaves", "definition": "The energy of the products apart less that of the path's end. It includes the surface's relaxation afterwards, and no barrier to it was searched for.", "eV": {"r²SCAN+rVV10": 0.53, "HSE06-D3(BJ)": 0.86, "rev-vdW-DF2": 0.51, "RPBE": -0.3, "ωB97M-V on a cluster": 0.8}, "agreement": "The slab's 3 methods with dispersion agree on the sign, and span 0.35 eV, or 66% of r²SCAN+rVV10's value. RPBE, without dispersion, has the opposite sign to r²SCAN+rVV10.", "zero_point_term_to_add_eV": {"r²SCAN+rVV10": 0.0}}], "notes": ["A separate search over sites and conformers found no product of this equation alone that lies more than 0.05 eV below this path's.", "No rate is given, since the barrier or the vibrations that were calculated don't support one.", "HSE06-D3(BJ)'s values, and those on a cluster that build on them, are less sure, since the program warned of the saddle (gap may close).", "ωB97M-V on a cluster gave no energy for the saddle. A closed shell or a doublet on the cluster can't stand for the slab's spin."], "states": {"about": "All of these are r²SCAN+rVV10's, unless a key names another method. An atom's number is its place in the cell, and a bonded neighbour is any atom within about 1.3 times the sum of the covalent radii, which at a saddle can be a mere contact. Energies count from the surface before the step, with any arriving gas far away. An imaginary wavenumber is from DFT's curvature along a direction that the optimiser's model gave, so its size is a lower limit. Stiff vibrations are the harmonic ones above 1300 cm⁻¹, of the atoms around the reacting bonds alone. Bader's charges are left out where their basins were doubtful, and on a slab with covalent bonds between like atoms, where their signs can mislead. Löwdin's are on another scale, and are too positive by the electrons that their orbitals miss, as their mean shows. Atoms' moments are Hirshfeld's. A slab's gap and edges are those of the whole thin slab at its k-points, surface states and underside included, so they aren't the material's own. Those points omit Γ, so they can overstate even the slab's gap, and serve only to compare states. Where a molecule has no bound empty level, its LUMO is a state of its box. The dipole is the whole cell's, and is positive where its positive end is on top.", "in_order": [{"state": "the surface before the step", "is": "a minimum", "lengths_Å": {"Ge46–Ge39": 2.65}, "stiff_vibrations_per_cm": [2080, 2084], "bonded_neighbours_Å": {"Ge39": "Ge48 2.45, Ge54 2.45, Ge30 2.60, Ge46 2.65", "Ge46": "I73 2.56, I75 2.56, I72 2.60, Ge39 2.65"}, "loewdin_charges_e": {"Ge39": 0.05, "Ge46": 0.25, "mean of all atoms": 0.03}, "gap_eV": {"r²SCAN+rVV10": 0.75, "HSE06-D3(BJ)": 1.11}, "band_edges_from_the_vacuum_eV": {"r²SCAN+rVV10": {"highest_filled": -5.37, "lowest_empty": -4.63}, "HSE06-D3(BJ)": {"highest_filled": -5.55, "lowest_empty": -4.44}}, "dipole_e_Å": -0.44}, {"state": "the arriving gas", "is": "a molecule of HI", "lengths_Å": {"I77–H78": 1.61}, "stiff_vibrations_per_cm": [2322], "bonded_neighbours_Å": {"I77": "H78 1.61", "H78": "I77 1.61"}, "loewdin_charges_e": {"I77": -0.04, "H78": 0.11, "mean of all atoms": 0.04}, "homo_lumo_gap_eV": {"r²SCAN+rVV10": 5.62, "HSE06-D3(BJ)": 6.19}}, {"state": "the adsorbed complex", "is": "a minimum off the path, the lowest that was found with the gas whole, which may lie at another site", "energy_eV": -0.26, "lengths_Å": {"I77–H78": 1.63, "H78–I72": 2.78, "I77–H66": 3.28}, "stiff_vibrations_per_cm": [2093, 2099, 2135], "bonded_neighbours_Å": {"H66": "Ge49 1.53", "I72": "Ge46 2.61", "I77": "H78 1.63", "H78": "I77 1.63"}, "loewdin_charges_e": {"H66": -0.01, "I72": -0.1, "I77": -0.06, "H78": 0.09, "mean of all atoms": 0.03}, "gap_eV": {"r²SCAN+rVV10": 0.62, "HSE06-D3(BJ)": 0.94}, "dipole_e_Å": -0.53}, {"state": "the path's start", "is": "a minimum", "energy_eV": 0.4, "lengths_Å": {"Ge46–I77": 5.5, "Ge39–H78": 4.33, "I77–H78": 1.63, "Ge46–Ge39": 7.77}}, {"state": "the saddle", "is": "a saddle", "energy_eV": 0.63, "lengths_Å": {"Ge46–I77": 3.43, "Ge39–H78": 3.32, "I77–H78": 1.64, "Ge46–Ge39": 6.85}, "angles_deg": {"H78–I77–Ge46": 168, "Ge39–Ge46–I77": 24, "I77–H78–Ge39": 102, "Ge46–Ge39–H78": 44}, "imaginary_wavenumber_per_cm": 72, "stiff_vibrations_per_cm": [2064, 2089, 2155], "bonded_neighbours_Å": {"Ge39": "Ge48 2.42, Ge54 2.42, Ge30 2.43", "Ge46": "I72 2.57, I75 2.66, I73 2.67", "I77": "H78 1.64", "H78": "I77 1.64"}, "loewdin_charges_e": {"Ge39": 0.06, "Ge46": 0.17, "I77": 0.04, "H78": 0.06, "mean of all atoms": 0.03}, "moments_muB": {"cell": 0.0, "Ge39": -0.31, "Ge46": 0.13, "I72": 0.11}, "gap_eV": {"r²SCAN+rVV10": 0.02, "HSE06-D3(BJ)": 0.04}, "dipole_e_Å": -0.98}, {"state": "the path's end", "is": "a minimum", "energy_eV": -1.08, "lengths_Å": {"Ge46–I77": 2.52, "Ge39–H78": 1.52, "I77–H78": 3.17, "Ge46–Ge39": 6.24}, "stiff_vibrations_per_cm": [2036, 2052, 2116], "bonded_neighbours_Å": {"Ge39": "H78 1.52, Ge54 2.41, Ge48 2.41, Ge30 2.43", "Ge46": "I72 2.51, I73 2.51, I75 2.52, I77 2.52", "I77": "Ge46 2.52", "H78": "Ge39 1.52"}, "loewdin_charges_e": {"Ge39": 0.08, "Ge46": 0.38, "I77": -0.03, "H78": -0.04, "mean of all atoms": 0.03}, "gap_eV": {"r²SCAN+rVV10": 0.39, "HSE06-D3(BJ)": 0.84}, "dipole_e_Å": 0.04}, {"state": "the surface after the step", "is": "a minimum", "lengths_Å": {"Ge39–H78": 1.52}, "stiff_vibrations_per_cm": [2040, 2044, 2120], "bonded_neighbours_Å": {"Ge39": "H78 1.52, Ge54 2.41, Ge48 2.41, Ge30 2.43", "H78": "Ge39 1.52"}, "loewdin_charges_e": {"Ge39": 0.09, "H78": -0.04, "mean of all atoms": 0.03}, "gap_eV": {"r²SCAN+rVV10": 1.55, "HSE06-D3(BJ)": 1.9}, "band_edges_from_the_vacuum_eV": {"r²SCAN+rVV10": {"highest_filled": -4.7, "lowest_empty": -3.15}, "HSE06-D3(BJ)": {"highest_filled": -4.87, "lowest_empty": -2.97}}, "dipole_e_Å": 0.02}, {"state": "the leaving gas", "is": "a molecule of GeI₄", "lengths_Å": {"Ge46–I77": 2.51}, "bonded_neighbours_Å": {"Ge46": "I72 2.51, I77 2.51, I73 2.51, I75 2.51", "I77": "Ge46 2.51"}, "loewdin_charges_e": {"Ge46": 0.4, "I77": -0.04, "mean of all atoms": 0.05}, "homo_lumo_gap_eV": {"r²SCAN+rVV10": 2.75, "HSE06-D3(BJ)": 3.45}}]}, "structures": {"about": "Positions in Å of the reacting groups and the atoms that hold them, with the vacuum along +z. The minima and saddles are r²SCAN+rVV10's. The slab is periodic in its plane, so two bonded atoms may be printed a cell apart.", "the path's start": "Ge30 4.01 4.65 11.60; Ge39 4.02 4.31 14.01; Ge46 -0.57 6.75 19.79; Ge48 6.08 3.42 14.89; Ge54 1.95 3.44 14.88; I72 -2.83 5.89 18.63; I73 1.11 5.04 18.52; I75 -0.06 9.02 18.41; I77 4.40 6.24 17.49; H78 5.96 6.58 17.14", "the saddle": "Ge30 4.00 4.64 11.63; Ge39 4.00 4.48 14.05; Ge46 0.91 6.95 19.65; Ge48 6.03 3.46 14.87; Ge54 1.97 3.45 14.89; I72 -0.05 6.96 22.04; I73 -0.26 4.83 18.52; I75 -0.27 9.03 18.49; I77 3.55 6.35 17.55; H78 4.90 6.39 16.61", "the path's end": "Ge30 4.00 4.61 11.61; Ge39 4.02 4.49 14.04; Ge46 1.40 6.73 19.24; Ge48 6.04 3.43 14.84; Ge54 2.01 3.43 14.85; I72 2.30 6.56 21.58; I73 -0.14 4.80 18.78; I75 0.14 8.89 18.98; I77 3.31 6.68 17.60; H78 4.03 5.90 14.61"}, "notes_on_the_results": {"doubts": ["The path's start lies 0.66 eV above the adsorbed complex. No path up to it was converged, so a higher saddle may lie there.", "At the path's start Ge39–Ge46 parted already. No saddle was located for that, and one may lie higher.", "Another proposed path, which might be lower, came to nothing in DFT. The path has a hump, at which no saddle was found.", "The single point of the saddle, whose energy is the one used, lies 0.06 eV below the run that made its structure, so the two are probably in different electronic states."]}, "run_times": ["r²SCAN+rVV10 relaxation, with the learned potential PET-MAD choosing the steps, 24 runs (72 to 78 atoms): 49 to 255 s each on 16 vCPUs (AMD EPYC, AMD EPYC 9755, Intel Xeon, Intel Xeon 6975P-C).", "r²SCAN+rVV10 single point, with a search for lower electronic states, 27 runs (72 to 78 atoms): 90 to 620 s each on 16 vCPUs (AMD EPYC, AMD EPYC 9755, Intel Xeon, Intel Xeon 6975P-C).", "search for the lowest product with the learned potential PET-MAD and D3(BJ), 3 runs (74 to 78 atoms): 132 to 221 s each on 16 vCPUs (AMD EPYC, Intel Xeon).", "r²SCAN+rVV10 relaxation of a molecule in the DFT code, with the learned potential PET-MAD choosing the steps, 4 runs (2 to 5 atoms): 13 to 48 s each on 8 vCPUs (AMD EPYC, AMD EPYC 9755, Intel Xeon).", "r²SCAN+rVV10 single point of a molecule in the DFT code, with a search for lower electronic states, 4 runs (2 to 5 atoms): 13 to 42 s each on 8 vCPUs (AMD EPYC, AMD EPYC 9755, Intel Xeon).", "relaxations with the learned potential PET-MAD and D3(BJ) (76 atoms): 192 s on 8 vCPUs (AMD EPYC).", "search for the step's paths with the learned potential PET-MAD and D3(BJ), 2 runs (78 atoms): 4,327 to 4,821 s each on 16 vCPUs (AMD EPYC).", "starts for a second search with the learned potential PET-MAD and D3(BJ), 2 runs (78 atoms): 252 to 286 s each on 8 vCPUs (AMD EPYC).", "searches for saddles and their ends with a learned potential, and not DFT, 2 runs (78 atoms): 58 to 136 s each on one shared H100.", "single points on a second search's paths with the learned potential PET-MAD and D3(BJ), 2 runs (78 atoms): 76 to 97 s each on 4 vCPUs (AMD EPYC).", "r²SCAN+rVV10 search for saddles and their ends in the DFT code, with the learned potential PET-MAD choosing the steps, 3 runs (78 atoms): 15,968 to 54,133 s each on 16 vCPUs (AMD EPYC 9755, Intel Xeon).", "first guesses at the step's saddles with the learned potential PET-MAD and D3(BJ) (78 atoms): 414 s on 16 vCPUs (AMD EPYC).", "relaxations with a learned potential, and not DFT (73 atoms): 15 s on one shared H100.", "checks of the proposed structures with the learned potential PET-MAD and D3(BJ) (78 atoms): 23 s on 8 vCPUs (Intel Xeon).", "rev-vdW-DF2 single point of a molecule in the DFT code, with a search for lower electronic states, 2 runs (2 to 5 atoms): 21 to 24 s each on 8 vCPUs (AMD EPYC 9755, Intel Xeon).", "RPBE single point of a molecule in the DFT code, with a search for lower electronic states, 2 runs (2 to 5 atoms): 13 to 14 s each on 8 vCPUs (AMD EPYC, AMD EPYC 9755).", "HSE06-D3(BJ) single point of a molecule in the DFT code, with a search for lower electronic states, 2 runs (2 to 5 atoms): 24 to 60 s each on 8 vCPUs (AMD EPYC, AMD EPYC 9755).", "rev-vdW-DF2 single point, with a search for lower electronic states, 4 runs (73 to 78 atoms): 61 to 357 s each on 16 vCPUs (AMD EPYC, AMD EPYC 9755, Intel Xeon).", "RPBE single point, with a search for lower electronic states, 4 runs (73 to 78 atoms): 55 to 298 s each on 16 vCPUs (AMD EPYC, Intel Xeon).", "HSE06-D3(BJ) single point, with a search for lower electronic states, 4 runs (73 to 78 atoms): 22 to 28 s each on one H100.", "r²SCAN+rVV10 force constants by finite differences in the DFT code, 8 runs (73 to 78 atoms): 715 to 2,306 s each on 16 vCPUs (AMD EPYC, AMD EPYC 9755, Intel Xeon, Intel Xeon 6975P-C).", "r²SCAN+rVV10 force constants by finite differences in the DFT code, 2 runs (2 to 5 atoms): 43 to 137 s each on 8 vCPUs (AMD EPYC 9755, Intel Xeon).", "rev-vdW-DF2 single points on 4 structures in the DFT code, with a search for lower electronic states (78 atoms): 1,417 s on 16 vCPUs (AMD EPYC 9755).", "RPBE single points on 4 structures in the DFT code, with a search for lower electronic states (78 atoms): 1,058 s on 16 vCPUs (AMD EPYC 9755).", "HSE06-D3(BJ) single points on 4 structures in the DFT code, with a search for lower electronic states (78 atoms): 94 s on one H100.", "single points of a molecule or a capped cluster in HSE06-D3(BJ), ωB97M-V, r²SCAN+rVV10, in a triple-zeta basis, in the DFT code, 6 runs (2 to 19 atoms): 5 to 85 s each on 8 vCPUs (AMD EPYC, AMD EPYC 9755)."]}